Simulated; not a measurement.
{"formula": "KIO3", "space_group": "R3", "property": "spin–orbit splittings at the band edges", "method": {"name": "r²SCAN with spin–orbit coupling", "program": "dft", "known_error": "In our tests on 11 semiconductors with no atom heavier than tellurium, r²SCAN's split-off energies were typically 5% under the measured ones (in Carrier and Wei, arXiv:cond-mat/0403409), while its gaps are usually too narrow, and its spin splittings have had only one test against measurement (Sakano et al., arXiv:1205.3005)."}, "notes": ["The bands, and so the gap, were made self-consistent with spin–orbit coupling, with no atom moved.", "Coordinates of k are in the reciprocal axes of the conventional cell.", "The remaining notes are on the crystal's structure and ground state.", "The gap in r²SCAN is typically 20 to 30% too narrow, by our tests.", "With spin–orbit coupling a gap in r²SCAN is usually too narrow, so it needn't be nearer the real one than the gap without."], "values": {"r²SCAN_gap_without_the_coupling_eV": 3.37, "r²SCAN_gap_with_the_coupling_eV": 3.15, "valence_top_at": "near k = (0, 0.87, 0.5)", "conduction_bottom_at": "near k = (0.96, −0.92, 0.5)", "valence_spin_splitting_meV": 47, "valence_spin_splitting_coefficient_α_eV_Å": 0.34, "conduction_spin_splitting_meV": 56, "conduction_spin_splitting_coefficient_α_eV_Å": 0.68}, "measured": ["Measured on KIO3 (P1): optical gap 4.02 eV (single crystal, 298 K, optical absorption edge)."], "structure": {"cell": {"a": 12.571, "c": 7.798}, "sites": [["K", "3a", 0, 0, 0], ["K", "9b", 0.0098, 0.5204, 0.0014], ["I", "3a", 0, 0, 0.5081], ["I", "9b", 0.157, 0.334, 0.8366], ["O", "9b", 0.0364, 0.8944, 0.6172], ["O", "9b", 0.0484, 0.7749, 0.9861], ["O", "9b", 0.0839, 0.4157, 0.5743], ["O", "9b", 0.1844, 0.0585, 0.2701]], "relaxed_in": "r²SCAN", "starting_structure": "a calculated one from the Materials Project"}, "ground_state": {"method": "r²SCAN", "program": "dft", "energy_above_hull_meV_per_atom": 0, "magnetic_order": "none"}, "notes_on_the_results": {"notes": ["Without the coupling, neither edge is a threefold level that lies clear of the other bands, so no split-off energy is given.", "Spins at the valence edge: the band's two branches lie 47 meV apart. The edge lies 0.072 Å⁻¹ from the zone-boundary point k = (0, 1, 0.5), where time reversal makes them meet, and 12 meV higher than the band there. Near that point they part by 2αk, with a linear coefficient α of 0.34 eV Å across [0 0 1] and next to nothing along it. The spins circle round the point at right angles to k, in Rashba's pattern. Their component along any one axis makes up at most 50% of their squared length, with each direction of k weighted by its splitting squared. Rashba's pattern makes up 100% of the spins' squared length, with the same weights.", "Spins at the conduction edge: the band's two branches lie 56 meV apart. The edge lies 0.042 Å⁻¹ from the zone-boundary point k = (0, 1, 0.5), where time reversal makes them meet, and 16 meV lower than the band there. Near that point they part by 2αk, with a linear coefficient α of 0.68 eV Å across [0 0 1] and 0.09 along it. The two branches carry next to no spin. What they have is about 9% of a full spin, and its share on one axis, 97%, doesn't count."]}, "run_times": {"this_property": ["r²SCAN+SOC single point with band energies (20 atoms, 3×3×3 k-mesh, with a search for the band edges over many further k-points): 53 s on 16 vCPUs (AMD EPYC)."]}}